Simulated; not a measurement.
{"formula": "EuGdMg2", "space_group": "P4/mmm", "property": "Bader charges", "method": {"name": "r²SCAN, with Bader's analysis of the density", "program": "our DFT code", "known_error": "In our tests on over 100 crystals, our DFT code's and VASP's mean charges of an element differed by 0.01 e in the median, and by about 0.3 e at most, in perchlorates, where our DFT code's match a calculation with all the electrons."}, "notes": ["A Bader charge is not an oxidation state: in a salt it's usually smaller, and in an alloy it also counts how the atoms share the space.", "Our own script averages the atoms' charges, and gives any maximum of the density on a bond between two like atoms of a non-metal or metalloid to those atoms.", "Electrons between the atoms, as in an electride, count as an atom's unless the density has a maximum there.", "The remaining notes are on the crystal's structure and ground state.", "r²SCAN puts Eu's filled 4f levels too high, which narrows the gap of a compound of divalent Eu or closes it, and its volume can be 5% too small.", "r²SCAN can choose the wrong magnetic order in a metal."], "caution": "The crystal's structure or ground state is in some doubt; see the notes after the results.", "structure": {"cell": {"a": 3.897, "c": 7.972}, "sites": [["Eu", "1a", 0, 0, 0], ["Gd", "1b", 0, 0, 0.5], ["Mg", "2h", 0.5, 0.5, 0.2666]], "relaxed_in": "r²SCAN", "starting_structure": "a calculated one from the Alexandria database"}, "values": {"mean_charges_e": {"Eu": 0.82, "Gd": 0.52, "Mg": -0.67}, "mean_basin_volumes_Å3": {"Eu": 27.9, "Gd": 30.1, "Mg": 31.5}}, "ground_state": {"method": "r²SCAN", "program": "our DFT code", "energy_above_hull_meV_per_atom": 8, "magnetic_order": "antiferromagnetic"}, "notes_on_the_results": {"notes": ["The remaining notes are on the crystal's structure and ground state.", "Learned potentials relaxed some other structures of this formula and put them higher, and DFT didn't calculate them, so one may still be lower.", "In its magnetic order, a distortion strains the crystal by up to 2.2%, which is averaged out in the structure that is given."]}, "run_times": {"this_property": ["Our DFT code, r²SCAN single point with Bader charges (8 atoms, 864 k-points, spin-polarised): 66 s on 16 vCPUs (Intel Xeon)."]}}